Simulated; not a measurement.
{"formula": "Sc4Hf", "space_group": "Cmmm", "property": "magnetic moments under pressure", "method": {"name": "r²SCAN, from cells of slightly less and more volume with the shape and atoms relaxed, at 0 K", "program": "dft", "known_error": "In our tests of r²SCAN on three strongly magnetic metals, the net moment's fall with pressure was within 12% of the measured one in two of them, but three times too small in YFe₂, and in 29 crystals whose d ln m/d ln V was 1 or more, another meta-GGA found no magnetic order in half, and typically differed by a factor of two in the rest."}, "notes": ["The values leave out spin–orbit coupling.", "The remaining notes are on the crystal's structure and ground state.", "r²SCAN can give a metal moments that are too large, or that the real one lacks, and can choose the wrong order."], "caution": "The crystal's structure or ground state is in some doubt; see the notes after the results.", "structure": {"cell": {"a": 4.947, "b": 15.255, "c": 3.183}, "sites": [["Sc", "4i", 0, 0.1987, 0], ["Sc", "4j", 0, 0.3963, 0.5], ["Hf", "2a", 0, 0, 0]], "relaxed_in": "r²SCAN", "starting_structure": "a calculated one from the Alexandria database"}, "values": {"log_moment_slope_with_log_volume": 2.26, "hydrostatic_bulk_modulus_GPa": 62.3}, "ground_state": {"method": "r²SCAN", "program": "dft", "energy_above_hull_meV_per_atom": 110, "magnetic_order": "ferromagnetic"}, "notes_on_the_results": {"notes": ["With 2% less and more volume (steps of 0.02 in ln V), and the shape and atoms relaxed, in the same magnetic order, the pressure changes by +1.29 and −1.21 GPa, which is a bulk modulus of 62.3 GPa. Each 1% of volume changes a by 0.34%, b by 0.35% and c by 0.31%.", "The integral of the spin density's size, which is 0.40 μB per atom, changes by −4.64% when squeezed and by +4.40% when stretched, so d ln m/d ln V is 2.26. The net moment changes by −0.023 and +0.031 μB per formula unit.", "The remaining notes are on the crystal's structure and ground state.", "In its magnetic order, a distortion shifts atoms by up to 0.01 Å, which is averaged out in the structure that is given."]}, "run_times": {"this_property": ["r²SCAN relaxation in a fixed cell, 9 runs (10 atoms, 384 k-points, spin-polarised): from 42 s (2 steps) to 3.2 min (3 steps) on 16 vCPUs, summing to 16 min."]}}